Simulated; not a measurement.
{"formula": "Ca2IrPtSn4", "space_group": "Amm2", "property": "plasma frequency and Fermi velocity", "method": {"name": "r²SCAN", "program": "The DFT code and BoltzTraP2 26.3.1", "known_error": "In our tests on 28 metals, its plasma frequencies missed the measured ones by 13% in the median and were mostly too high, most of all in the magnets Fe and FeSn, at 1.7 and 2.6 times the measured."}, "notes": ["BoltzTraP2 interpolated the bands from 1313 irreducible k-points. The sums over the Fermi surface are at 300 K, without spin–orbit coupling. The plasma frequency is Drude's, unscreened. All electrons are taken to have one mean free path λ, which isn't calculated. Correlations that make electrons heavier are left out."], "structure": {"cell": {"a": 7.609, "b": 4.348, "c": 10.933}, "sites": [["Ca", "2a", 0, 0, 0], ["Ca", "2b", 0.5, 0, 0.136], ["Ir", "2a", 0, 0, 0.2777], ["Pt", "2b", 0.5, 0, 0.858], ["Sn", "4c", 0.2011, 0, 0.7117], ["Sn", "4c", 0.2931, 0, 0.4241]], "relaxed_in": "r²SCAN", "starting_structure": "a calculated one from the Open Quantum Materials Database"}, "values": {"plasma_frequency_eV": 4.04, "rms_fermi_velocity_1e5_m_per_s": 6.35, "resistivity_times_mean_free_path_1e-16_ohm_m2": 20.5, "lowest_plasma_frequency_eV": 3.71, "highest_plasma_frequency_eV": 4.2, "resistivity_times_mean_free_path_along_best_axis_1e-16_ohm_m2": 17.7, "resistivity_times_mean_free_path_along_worst_axis_1e-16_ohm_m2": 24.5}, "ground_state": {"method": "r²SCAN", "program": "dft", "energy_above_hull_meV_per_atom": 1, "magnetic_order": "none"}, "notes_on_the_results": {"notes": ["The plasma frequency is 4.20 eV along a, 4.18 along b and 3.71 along c, with a root mean square of 4.04. On their own k-mesh, these sums have 0.35 states per eV and atom at the Fermi level.", "The resistivity times λ is 17.7 × 10⁻¹⁶ Ω m² along a, 20.3 along b and 24.5 along c, with a harmonic mean of 20.5."]}, "run_times": {"this_property": ["r²SCAN single point with band energies (8 atoms, 240 k-points, bands at 90 k-points): 31 s on 4 vCPUs (AMD EPYC).", "r²SCAN single point with band energies, 6 runs (8 atoms, 240 k-points): from 19 s (bands at 228 k-points) to 45 s (bands at 1,313 k-points) on 16 vCPUs (AMD EPYC), summing to 2.8 min.", "BoltzTraP2, band interpolation and Boltzmann transport, 4 runs (8 atoms): from 8 s (5 bands, 505 irreducible k-points) to 14 s (5 bands, 1,313 irreducible k-points) on 4 vCPUs (AMD EPYC), summing to 41 s.", "Together these used 50 vCPU-minutes."]}}